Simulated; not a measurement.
{"formula": "ReBr3", "space_group": "R-3m", "property": "phonon spectrum", "method": {"name": "harmonic phonons by finite displacements in r²SCAN+rVV10", "program": "The DFT code for the forces and phonopy 4.13 for the interpolation, with our own scripts for the force constants and sums", "known_error": "In our tests of r²SCAN on insulators without moments, the highest optical frequency at Γ, without any longitudinal shift, was typically 1.3% from the measured one (91 crystals) and the entropy at 298 K 1.2% (62), with nine in ten within about 6 and 4%, but one soft polar mode was 30% too low."}, "notes": ["The force constants are from frozen waves at 4 distinct wavevectors, on a superlattice that is at least 19 Å across.", "The LO–TO splitting is from Born charges and ε∞ found by perturbation theory with r²SCAN.", "The optical frequencies at Γ are without the shift of the longitudinal modes.", "The sums over the modes are given whether or not the crystal survives to each temperature, and leave out anharmonicity and thermal expansion.", "An instability between the calculated wavevectors could be missed, as could a weak one to a uniform strain.", "The Debye temperature is that of a Debye spectrum with the same mean frequency, and can lie far from the usual one, which rests on the sound waves.", "Wavevectors q are in the reciprocal axes of the conventional cell.", "The values leave out spin–orbit coupling."], "caution": "Some of these results are doubtful; see the notes after them.", "values": {"has_imaginary_modes": false, "highest_frequency_cm-1": 279, "optical_frequencies_at_gamma_cm-1": [22, 44, 44, 47, 47, 59, 59, 64, 64, 82, 90, 90, 90, 91, 91, 99, 99, 103, 103, 105, 110, 110, 111, 116, 117, 120, 120, 122, 123, 125, 125, 132, 132, 132, 132, 142, 142, 146, 146, 148, 152, 152, 170, 180, 180, 181, 183, 185, 185, 200, 202, 210, 210, 214, 214, 218, 220, 242, 253, 253, 253, 257, 257, 261, 261, 264, 264, 269, 277], "highest_longitudinal_frequency_at_gamma_cm-1": 279, "frequencies_at_zone_boundary_cm-1": {"q = (0, 1/2, 1)": [13, 17, 24, 34, 41, 43, 48, 49, 52, 57, 61, 62, 85, 87, 89, 92, 92, 94, 98, 100, 102, 107, 107, 108, 109, 112, 114, 116, 118, 119, 120, 121, 123, 127, 131, 132, 132, 137, 140, 142, 146, 147, 147, 152, 159, 164, 180, 182, 182, 182, 183, 185, 201, 201, 210, 213, 214, 215, 219, 220, 249, 250, 252, 254, 254, 257, 261, 262, 263, 264, 272, 275], "q = (1/2, 0, 1/2)": [18, 24, 25, 33, 36, 39, 46, 52, 55, 57, 58, 63, 84, 85, 88, 93, 95, 95, 97, 99, 101, 105, 108, 110, 111, 115, 115, 117, 118, 118, 118, 120, 124, 124, 130, 132, 134, 136, 140, 142, 146, 146, 148, 152, 159, 164, 180, 182, 182, 183, 183, 184, 201, 201, 210, 213, 214, 215, 219, 219, 246, 250, 253, 255, 256, 256, 260, 261, 263, 265, 272, 274], "q = (0, 0, 3/2)": [22, 22, 24, 32, 36, 36, 48, 48, 57, 59, 62, 62, 82, 84, 84, 88, 94, 94, 100, 100, 104, 104, 108, 112, 112, 113, 113, 116, 116, 120, 120, 125, 125, 125, 132, 132, 132, 132, 142, 142, 147, 147, 148, 151, 151, 170, 180, 180, 182, 182, 184, 184, 201, 202, 211, 211, 214, 214, 219, 220, 249, 252, 252, 256, 256, 258, 261, 261, 262, 262, 269, 278]}, "dispersion_cm-1": {"(ζ, 0, 0)": {"ζ = 0": [0, 0, 0, 22, 44, 44, 47, 47, 59, 59, 64, 64, 82, 90, 90, 90, 91, 91, 99, 99, 103, 103, 105, 110, 110, 111, 116, 117, 119, 119, 122, 123, 125, 125, 132, 132, 132, 132, 141, 141, 146, 147, 148, 152, 152, 170, 180, 180, 181, 183, 185, 186, 200, 202, 210, 214, 214, 215, 218, 220, 242, 253, 253, 253, 257, 257, 261, 261, 264, 264, 269, 277], "ζ = 3/4*": [14, 21, 27, 32, 34, 38, 49, 49, 56, 58, 62, 62, 83, 84, 88, 90, 93, 94, 99, 100, 103, 104, 107, 111, 112, 112, 113, 117, 117, 118, 120, 122, 124, 126, 130, 132, 133, 134, 142, 142, 146, 146, 148, 152, 154, 168, 180, 181, 182, 182, 184, 185, 201, 201, 211, 211, 214, 215, 219, 220, 248, 251, 253, 255, 256, 256, 261, 261, 263, 264, 270, 277], "ζ = 3/2": [13, 17, 24, 34, 41, 43, 48, 49, 52, 57, 61, 62, 85, 87, 89, 92, 92, 94, 98, 100, 102, 107, 107, 108, 109, 112, 114, 116, 118, 119, 120, 121, 123, 127, 131, 132, 132, 137, 140, 142, 146, 147, 147, 152, 159, 164, 180, 182, 182, 182, 183, 185, 201, 201, 210, 213, 214, 215, 219, 220, 249, 250, 252, 254, 254, 257, 261, 262, 263, 264, 272, 275]}, "(ζ, ζ, 0)": {"ζ = 0": [0, 0, 0, 22, 44, 44, 47, 47, 59, 59, 64, 64, 82, 90, 90, 90, 91, 91, 99, 99, 103, 103, 105, 110, 110, 111, 116, 117, 119, 119, 122, 123, 125, 125, 132, 132, 132, 132, 141, 141, 146, 147, 148, 152, 152, 170, 180, 180, 181, 183, 185, 186, 200, 202, 210, 214, 214, 215, 218, 220, 242, 253, 253, 253, 257, 257, 261, 261, 264, 264, 269, 277], "ζ = 1/3*": [20, 21, 27, 32, 34, 44, 45, 52, 54, 56, 59, 63, 86, 87, 87, 92, 95, 95, 99, 100, 100, 107, 107, 109, 110, 114, 114, 115, 118, 119, 120, 120, 122, 128, 129, 132, 133, 138, 139, 141, 146, 147, 148, 153, 161, 162, 181, 182, 182, 182, 183, 184, 201, 201, 210, 213, 214, 215, 219, 219, 247, 249, 254, 255, 255, 256, 261, 262, 262, 265, 273, 274], "ζ = 1/2": [13, 17, 24, 34, 41, 43, 48, 49, 52, 57, 61, 62, 85, 87, 89, 92, 92, 94, 98, 100, 102, 107, 107, 108, 109, 112, 114, 116, 118, 119, 120, 121, 123, 127, 131, 132, 132, 137, 140, 142, 146, 147, 147, 152, 159, 164, 180, 182, 182, 182, 183, 185, 201, 201, 210, 213, 214, 215, 219, 220, 249, 250, 252, 254, 254, 257, 261, 262, 263, 264, 272, 275]}, "(0, 0, ζ)": {"ζ = 0": [0, 0, 0, 22, 44, 44, 47, 47, 59, 59, 64, 64, 82, 90, 90, 90, 91, 91, 99, 99, 103, 103, 105, 110, 110, 111, 116, 117, 119, 119, 122, 123, 125, 125, 132, 132, 132, 132, 141, 141, 146, 146, 148, 152, 152, 170, 180, 180, 181, 183, 185, 185, 200, 204, 210, 210, 214, 214, 219, 220, 253, 253, 253, 253, 257, 257, 261, 261, 264, 264, 269, 279], "ζ = 3/4*": [12, 14, 14, 27, 39, 39, 50, 50, 60, 60, 61, 61, 82, 87, 87, 89, 93, 93, 100, 100, 103, 103, 108, 109, 111, 111, 114, 118, 118, 119, 122, 124, 125, 125, 131, 131, 132, 132, 142, 142, 147, 147, 148, 152, 152, 170, 180, 180, 182, 182, 185, 185, 201, 203, 210, 210, 215, 215, 219, 220, 250, 252, 252, 256, 256, 256, 261, 261, 263, 263, 269, 278], "ζ = 3/2": [22, 22, 24, 32, 36, 36, 48, 48, 57, 59, 62, 62, 82, 84, 84, 88, 94, 94, 100, 100, 104, 104, 108, 112, 112, 113, 113, 116, 116, 120, 120, 125, 125, 125, 132, 132, 132, 132, 142, 142, 147, 147, 148, 151, 151, 170, 180, 180, 182, 182, 184, 184, 201, 202, 211, 211, 214, 214, 219, 220, 249, 252, 252, 256, 256, 258, 261, 261, 262, 262, 269, 278]}}, "density_of_states": {"bin_width_cm-1": 20, "percent_of_modes": [2, 5, 7, 2, 11, 15, 11, 9, 2, 8, 11, 0, 8, 8]}, "mean_frequency_cm-1": 145, "mean_frequency_by_element_cm-1": {"Re": 176, "Br": 135}, "debye_temperature_of_the_mean_frequency_K": 279, "widest_gap_cm-1": 22, "branch_groups": [{"branches": 12, "range_cm-1": [0, 64], "kinetic_energy_percent": {"Br": 72, "Re": 28}}, {"branches": 34, "range_cm-1": [82, 170], "kinetic_energy_percent": {"Br": 89, "Re": 11}}, {"branches": 6, "range_cm-1": [180, 186], "kinetic_energy_percent": {"Re": 50, "Br": 50}}, {"branches": 2, "range_cm-1": [200, 204], "kinetic_energy_percent": {"Br": 95}}, {"branches": 6, "range_cm-1": [210, 220], "kinetic_energy_percent": {"Br": 83, "Re": 17}}, {"branches": 12, "range_cm-1": [242, 279], "kinetic_energy_percent": {"Re": 58, "Br": 42}}], "zero_point_energy_meV_per_atom": 27.0, "vibrational_free_energy_meV_per_atom": {"50 K": 26, "100 K": 20, "200 K": -3, "298 K": -38, "600 K": -188, "1000 K": -447}, "vibrational_entropy_J_per_K_mol_atoms": {"50 K": 6.1, "100 K": 15.3, "200 K": 29.3, "298 K": 38.6, "600 K": 55.6, "1000 K": 68.2}, "isochoric_heat_capacity_J_per_K_mol_atoms": {"50 K": 9.2, "100 K": 17.3, "200 K": 22.4, "298 K": 23.7, "600 K": 24.6, "1000 K": 24.8}, "isochoric_specific_heat_at_298_K_J_per_g_K": 0.223, "mean_on_site_force_constant_N_per_m": {"Re": 418, "Br": 105}, "rms_displacement_along_one_axis_at_298_K_Å": null, "rms_displacement_along_one_axis_at_0_K_Å": {"Re": 0.031, "Br": 0.048}, "rms_displacement_by_axis_at_298_K_Å": null}, "structure": {"cell": {"a": 10.658, "c": 21.831}, "sites": [["Re", "18h", 0.076, 0.924, 0.2756], ["Br", "18h", 0.1068, 0.8932, 0.1682], ["Br", "18h", 0.1062, 0.8938, 0.3885], ["Br", "18h", 0.1594, 0.8406, 0.7221]], "relaxed_in": "r²SCAN+rVV10", "starting_structure": "a calculated one from the Materials Cloud three-dimensional crystals database, as copied in the data set Massive Atomic Diversity"}, "ground_state": {"method": "r²SCAN+rVV10", "program": "dft", "energy_above_hull_meV_per_atom": 0, "magnetic_order": "none"}, "notes_on_the_results": {"notes": ["The zone's boundary is listed only where a wave doubles the cell. The softest mode there has 61% of its kinetic energy on Br and 39% on Re. Br moves furthest.", "In the interpolation, a few waves near zero frequency give 17% of the atoms' mass-weighted mean square displacement when warm. So the displacements at 298 K are unsettled and may be far off, and those at 0 K and the sums at 50 to 200 K are less sure than the rest.", "The dispersion's lines are in the reciprocal axes of the conventional cell, and run from Γ up to the wave that doubles the primitive cell. A point with * is interpolated, which is least sure for the lowest branches, and can make a real mode imaginary. At ζ = 0 the longitudinal modes have their shift for that direction. Here the interpolation may well make the lowest modes too soft.", "The remaining notes are on the crystal's structure and ground state.", "At its size, the gap in r²SCAN+rVV10 is typically 20 to 40% too narrow, by our tests, and can be under half the real one."]}, "run_times": {"this_property": ["r²SCAN+rVV10 single point, 67 runs: from 11 s (24 atoms, 4×4×4 k-mesh) to 83 s (48 atoms, 32 k-points) on 16 vCPUs, summing to 58 min.", "r²SCAN DFPT permittivity and Born charges with their ground state (24 atoms, 50 k-points, further k-points of its own for the field's response): 4 s on one H100 GPU.", "phonopy, phonon spectrum and thermal properties from given force constants (24 atoms): 5 s on 4 vCPUs (Intel Xeon).", "phonopy, phonon density of states from given force constants (24 atoms): 2 s on 4 vCPUs (Intel Xeon).", "phonopy, phonon dispersion from given force constants (24 atoms): 2 s on 4 vCPUs (Intel Xeon).", "Together these used 16 vCPU-hours and 4 s of an H100."]}}